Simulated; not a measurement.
{"formula": "CdZnTeSe", "space_group": "Cc", "property": "Raman spectrum", "method": {"name": "harmonic modes at Γ, from force constants by displacements in r²SCAN+rVV10, and Born charges and Raman tensors by perturbation theory in r²SCAN, with Placzek's formula for a powder's areas at 532 nm and 300 K, off resonance", "program": "The DFT code, with our own scripts for the modes, their symmetries and their areas", "known_error": "In our tests on 40 insulators, half of 110 measured Raman lines were met within 1.4%, and nine in ten within 7%; the line of largest area was the one that is measured strongest in 8 of 10 crystals (whose spectra we took from memory), and no efficiency was set against a measured one."}, "notes": ["Strongest means of largest area. Widths aren't calculated, and a narrow line may stand taller.", "Only a few kinds of bond are examined in naming a mode's motion, so it may also stretch others.", "Stability away from Γ wasn't calculated.", "The values leave out spin–orbit coupling.", "The remaining notes are on the crystal's structure and ground state.", "The gap in r²SCAN+rVV10 is typically 20 to 30% too narrow, by our tests.", "With spin–orbit coupling a gap in r²SCAN+rVV10 is usually too narrow, so it needn't be nearer the real one than the gap without."], "caution": "Some of these results are doubtful; see the notes after them.", "values": {"lines_allowed_by_symmetry": 21, "strongest_line_cm-1": 59, "strongest_line_percent_of_area": 33, "strongest_line_efficiency_1e-9_per_cm_per_sr": 330, "total_efficiency_1e-9_per_cm_per_sr": 1000, "lines": [{"frequency_cm-1": 45, "symmetry": "A′", "area_percent_of_strongest": null, "kinetic_energy_and_motion": "Cd 51%, Te 26%"}, {"frequency_cm-1": 45, "symmetry": "A″", "area_percent_of_strongest": null, "kinetic_energy_and_motion": "Cd 51%, Te 28%"}, {"frequency_cm-1": 58, "symmetry": "A″", "area_percent_of_strongest": 18, "kinetic_energy_and_motion": "Cd 54%, Zn 18%, Se 15%"}, {"frequency_cm-1": 59, "symmetry": "A′", "area_percent_of_strongest": 100, "kinetic_energy_and_motion": "Cd 40%, Zn 28%, Te 17%"}, {"frequency_cm-1": 71, "symmetry": "A″", "area_percent_of_strongest": 11, "kinetic_energy_and_motion": "Zn 38%, Te 31%, Cd 19%"}, {"frequency_cm-1": 71, "symmetry": "A′", "area_percent_of_strongest": 11, "kinetic_energy_and_motion": "Zn 42%, Se 21%, Te 19%"}, {"frequency_cm-1": 140, "symmetry": "A′", "area_percent_of_strongest": 70, "kinetic_energy_and_motion": "Cd 50%, Te 39%"}, {"frequency_cm-1": 140, "symmetry": "A″", "area_percent_of_strongest": 24, "kinetic_energy_and_motion": "Cd 49%, Te 32%, Zn 15%"}, {"frequency_cm-1": 144, "symmetry": "A″", "area_percent_of_strongest": 2, "kinetic_energy_and_motion": "Te 55%, Cd 25%"}, {"frequency_cm-1": 149, "symmetry": "A′", "area_percent_of_strongest": 6, "kinetic_energy_and_motion": "Te 56%, Cd 33%"}, {"frequency_cm-1": 151, "symmetry": "A′", "area_percent_of_strongest": 5, "kinetic_energy_and_motion": "Zn 30%, Se 30%, Te 25%"}, {"frequency_cm-1": 157, "symmetry": "A″", "area_percent_of_strongest": 4, "kinetic_energy_and_motion": "Te 60%, Se 25%"}, {"frequency_cm-1": 161, "symmetry": "A″", "area_percent_of_strongest": 6, "kinetic_energy_and_motion": "Cd 42%, Zn 36%"}, {"frequency_cm-1": 173, "symmetry": "A″", "area_percent_of_strongest": 2, "kinetic_energy_and_motion": "Zn 47%, Se 28%, Te 16%"}, {"frequency_cm-1": 174, "symmetry": "A″", "area_percent_of_strongest": 2, "kinetic_energy_and_motion": "Se 46%, Zn 23%, Te 15%"}, {"frequency_cm-1": 175, "symmetry": "A′", "area_percent_of_strongest": 2, "kinetic_energy_and_motion": "Zn 43%, Te 25%, Se 20%"}, {"frequency_cm-1": 183, "symmetry": "A′", "area_percent_of_strongest": 4, "kinetic_energy_and_motion": "Se 48%, Te 19%, Cd 18%"}, {"frequency_cm-1": 185, "symmetry": "A′", "area_percent_of_strongest": 12, "kinetic_energy_and_motion": "Se 48%, Zn 43%; stretches Zn–Se"}, {"frequency_cm-1": 196, "symmetry": "A″", "area_percent_of_strongest": 8, "kinetic_energy_and_motion": "Se 61%, Zn 34%; stretches Zn–Se"}, {"frequency_cm-1": 204, "symmetry": "A″", "area_percent_of_strongest": 8, "kinetic_energy_and_motion": "Se 53%, Zn 42%; stretches Zn–Se"}, {"frequency_cm-1": 211, "symmetry": "A′", "area_percent_of_strongest": 10, "kinetic_energy_and_motion": "Se 57%, Zn 41%; stretches Zn–Se"}], "optical_modes_by_where_symmetry_allows_them": {"Raman and infrared": "10A′ + 11A″"}, "mean_electronic_permittivity": 7.17}, "structure": {"cell": {"a": 8.637, "b": 8.634, "c": 7.363, "beta": 125.16}, "sites": [["Cd", "4a", 0, 0.1352, 0], ["Zn", "4a", 0.023, 0.3875, 0.4997], ["Te", "4a", 0.1517, 0.1377, 0.7501], ["Se", "4a", 0.1255, 0.3885, 0.2497]], "relaxed_in": "r²SCAN+rVV10", "starting_structure": "a calculated one from the Open Quantum Materials Database"}, "ground_state": {"method": "r²SCAN+rVV10", "program": "dft", "energy_above_hull_meV_per_atom": 35, "magnetic_order": "none"}, "notes_on_the_results": {"notes": ["Its lines under 50 cm⁻¹ aren't counted among the strongest, in the shares or in the efficiencies. They lie close to the laser's own line, and their areas go nearly as the inverse square of an unsure frequency. As calculated, and in percent of the strongest line above 50 cm⁻¹, those areas are 6 at 45 and under 1 at 45 cm⁻¹.", "The line at 140 cm⁻¹ is 70% as strong as the strongest, so the calculation's error could make them change places.", "In the vibration at 59 cm⁻¹, with the largest move of an atom taken as 0.1 Å, the first-order changes of length include −0.02 to +0.02 Å for Zn–Se (2.46 Å long), −0.02 to +0.01 Å for Zn–Te (2.63 Å long), −0.03 to +0.03 Å for Cd–Se (2.65 Å long) and −0.02 to +0.02 Å for Cd–Te (2.81 Å long).", "With a least direct gap of only 1.30 eV in r²SCAN+rVV10, the Raman strengths are rough, and in our test a gap of 1.2 eV gave ZnO the wrong strongest line. They grow fast as a gap narrows, so any error in the gap shows in them, and a laser of 2.33 eV that is near the real gap, or above it, gives other strengths, by resonance.", "Polar modes are given at their transverse frequencies, with only the Raman area that is scattered within about 15 cm⁻¹ of those. Their longitudinal and oblique waves scatter at other frequencies, up to 229 cm⁻¹, and are left out of the lines, the total and the shares."]}, "run_times": {"this_property": ["r²SCAN+rVV10 finite-difference Γ-point phonons with their ground state (8 atoms, 5×5×5 k-mesh): 2.2 min on 16 vCPUs (AMD EPYC).", "r²SCAN DFPT permittivity and Born charges with their ground state (8 atoms, 5×5×5 k-mesh, 384-point k-mesh for the density and further k-points of its own for the field's response): 1.8 min on 16 vCPUs (AMD EPYC).", "r²SCAN DFPT Raman tensors and χ⁽²⁾ with their ground state (8 atoms, 48 k-points, 648-point k-mesh for the density and further k-points of its own for the field's response): 21 min on 16 vCPUs (Intel Xeon).", "Together these used 6.6 vCPU-hours."]}}